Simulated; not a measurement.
{"formula": "P4N4Br8", "space_group": "P4_2/n", "property": "electric field gradients and quadrupole couplings", "method": {"name": "r²SCAN+rVV10", "program": "dft", "known_error": "In our tests on 74 crystals, 83 quadrupole couplings of various elements lay typically 10% from the measured ones, and within 25% four times in five, though small ones can be far off."}, "notes": ["The gradients are for atoms at rest. Vzz is the tensor's principal value of largest size. A coupling is the size of eQVzz/h, for the isotope's tabulated quadrupole moment Q (Stone, IAEA, INDC(NDS)-0833, 2021). A site's number counts its element's sites in the structure's order.", "The remaining notes are on the crystal's structure and ground state.", "In a crystal of molecules, the gap in r²SCAN+rVV10 was typically 35 to 45% narrower than by G₀W₀ in our tests."], "caution": "Some of these results are doubtful; see the notes after them.", "structure": {"origin_choice": 2, "cell": {"a": 11.167, "c": 6.183}, "sites": [["P", "8g", 0.0801, 0.2043, 0.1921], ["N", "8g", 0.1168, 0.3403, 0.1673], ["Br", "8g", 0.0548, 0.14, 0.862], ["Br", "8g", 0.0985, 0.8078, 0.6632]], "relaxed_in": "r²SCAN+rVV10", "starting_structure": "a measured one from the Crystallography Open Database"}, "values": {"sites": {"P": {"Vzz_1e21_V_per_m2": 5.04, "asymmetry": 0.96}, "N": {"Vzz_1e21_V_per_m2": 6.19, "asymmetry": 0.35, "isotope": "14N", "quadrupole_coupling_size_MHz": 3.06, "highest_NQR_line_MHz": 2.57}, "Br1": {"Vzz_1e21_V_per_m2": 66.0, "asymmetry": 0.07, "Vzz_axis": "towards a neighbouring P", "isotope": "79Br", "quadrupole_coupling_size_MHz": 493, "highest_NQR_line_MHz": 247}, "Br2": {"Vzz_1e21_V_per_m2": 65.0, "asymmetry": 0.04, "Vzz_axis": "towards a neighbouring P", "isotope": "79Br", "quadrupole_coupling_size_MHz": 485, "highest_NQR_line_MHz": 243}}}, "ground_state": {"method": "r²SCAN+rVV10", "program": "dft", "energy_above_hull_meV_per_atom": 0, "magnetic_order": "none"}, "notes_on_the_results": {"notes": ["By Löwdin's projections, Br1's p orbital along the axis of Vzz holds 1.32 electrons, and the two across it 1.93 each on average; Br2's p orbital along the axis of Vzz holds 1.33 electrons, and the two across it 1.93 each on average. These counts move charge from anions to cations, so they compare only between sites with like neighbours, and to about 0.03 electron. In our tests such counts followed large changes of a gradient, but not always those of about 10%.", "Where the asymmetry is near 1, Vzz's sign and axis say little."]}, "run_times": {"this_property": ["r²SCAN+rVV10 single point with electric field gradients (32 atoms, 54 k-points): 13 s on 16 vCPUs (AMD EPYC).", "r²SCAN+rVV10 single point (32 atoms, 54 k-points): 17 s on 16 vCPUs (AMD EPYC).", "Together these used 8.0 vCPU-minutes."]}}